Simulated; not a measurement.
{"formula": "CoFeSbO6", "space_group": "P-31c", "property": "relaxed structure and formation energy", "method": {"name": "r²SCAN+U (U = 2.3 eV on Co and 2.5 eV on Fe)", "program": "dft", "known_error": "On oxides and halides with a U in our tests, it missed measured formation enthalpies by 0.03 eV per atom and volumes by 1% on average. Its competing phases and elements may have used any of our builds. Put on one zero, their energies agreed within 0.13 meV per atom in nine of ten, but about one magnetic run in fifty ended in another state."}, "notes": ["A learned potential took the relaxation's first steps, and DFT finished it. No distortion of lower symmetry was looked for, except any that an order of spins or orbitals brings, so the crystal may be unstable against one.", "The values with spin–orbit coupling rest on a further run, with no atom moved and the spins started along c. All the others leave it out.", "The hull is built from a list of measured and predicted phases of these elements, in the same method. Most of those were relaxed by a learned potential and then loosely by DFT, which in a few left the potential's cell as it was.", "The energies of the metals with a U, and of O₂, F₂ and Cl₂, each have a shift that is fitted to measured formation enthalpies.", "The formation energy is relative to Co's fitted energy, Fe's fitted energy, rhombohedral Sb and O₂'s fitted energy.", "Our list of phases has no other structure of this formula, so none was compared.", "In our tests on oxides, the gap in r²SCAN with a U missed measured ones by 0.5 eV on average, and was about as often too wide as too narrow.", "r²SCAN+U can choose the wrong magnetic order, or give one to a crystal that really has none."], "caution": "Some of these results are doubtful; see the notes after them.", "values": {"formation_energy_eV_per_atom": -1.352, "energy_above_hull_meV_per_atom": 117, "band_gap_eV": 0.9, "gap_is_direct": false, "least_direct_gap_eV": 0.94, "density_g_per_cm3": 5.99, "volume_Å3_per_atom": 10.25, "magnetic_order": "ferromagnetic", "kind_of_order_is_decided_in_this_method": true, "net_moment_μB_per_formula_unit": 6.0, "formation_energy_with_spin_orbit_eV_per_atom": -1.347, "band_gap_with_spin_orbit_eV": 0.89, "dimensions_of_bonding": 3, "is_polar": false, "nearest_neighbours_Å": {"Co–O": 1.87, "Sb–O": 1.98, "Fe–O": 2.05}, "neighbours": {"Co": "6 O at 1.87 Å [CoO₆ octahedron]", "Fe": "6 O at 2.05 Å [FeO₆ octahedron]", "Sb": "6 O at 1.98 Å [SbO₆ octahedron, angles 81 to 95°]", "O": "1 Co at 1.87 Å, 1 Sb at 1.98 Å and 1 Fe at 2.05 Å"}, "shortest_distances_of_other_pairs_Å": {"Co–Sb": 2.86, "Co–Fe": 3.59, "Fe–Sb": 3.59}, "lowest_mixture_of_other_formulas": [{"formula": "FeSbO4", "space_group": "I4_1md", "share_of_atoms": 0.667, "formation_energy_eV_per_atom": -1.694, "structure_is_from": "the Materials Project"}, {"formula": "Co3O4", "space_group": "Fd-3m", "share_of_atoms": 0.259, "formation_energy_eV_per_atom": -1.309, "structure_is_from": "the Materials Project"}, {"formula": "O2", "share_of_atoms": 0.074}], "energy_above_that_mixture_meV_per_atom": 117}, "structure": {"cell": {"a": 4.953, "c": 8.68}, "sites": [["Co", "2c", "1/3", "2/3", 0.25], ["Fe", "2b", 0, 0, 0], ["Sb", "2d", "2/3", "1/3", 0.25], ["O", "12i", 0.0165, 0.3528, 0.1306]], "relaxed_in": "r²SCAN+U (U = 2.3 eV on Co and 2.5 eV on Fe)", "before_relaxation": {"source": "a calculated one from the Alexandria database", "space_group": "P-31c", "cell": {"a": 5.003, "c": 8.785}, "sites": [["Co", "2c", "1/3", "2/3", 0.25], ["Fe", "2b", 0, 0, 0], ["Sb", "2d", "2/3", "1/3", 0.25], ["O", "12i", 0.0176, 0.3537, 0.1303]]}}, "notes_on_the_results": {"notes": ["Through its 6 O, Co shares edges with 3 Sb, and corners with 6 Fe. Through its 6 O, Fe shares corners with 6 Co and 6 Sb. Through its 6 O, Sb shares edges with 3 Co, and corners with 6 Fe.", "Occupations of the d shells' natural orbitals, out of 1 for each spin, with U = 2.3 eV on Co and 2.5 eV on Fe: Co, majority 1.00 × 3, 0.55 × 2 and minority 0.99 × 2, 0.39 × 2, 0.23; Fe, majority 1.00 × 3, 0.98 × 2 and minority 0.23 × 2, 0.12, 0.07 × 2.", "The electrons with a U may settle in several states, and this is the lowest that a search found in this cell.", "The band gap is indirect, from M to Γ. Both edges of the gap belong to the minority spin. The least direct gap within one spin lies at Γ."]}, "run_times": {"relaxation_and_ground_state": ["The learned potential PET-OMat, first guess at the structure, which DFT may not use (18 atoms): 9 s on 4 vCPUs (AMD EPYC).", "r²SCAN+U single point, 14 runs (18 atoms): from 11 s (75 k-points, spin-polarised) to 72 s (48 k-points, spin-polarised) on 4 vCPUs (AMD EPYC), summing to 6.2 min.", "r²SCAN+U single point, 15 runs (spin-polarised): from 9 s (18 atoms, 144 k-points, light settings) to 2.3 min (36 atoms, 96 k-points, light settings) on 16 vCPUs (AMD EPYC), summing to 8.4 min.", "r²SCAN+U search for the lowest filling of the orbitals, 3 runs (18 atoms, 18 k-points, spin-polarised, light settings): 14 s to 1.8 min each on 4 vCPUs (AMD EPYC), summing to 3.8 min.", "r²SCAN+U relaxation, 2 runs (18 atoms, spin-polarised): 13 s (75 k-points, 5 steps) and 19 s (144 k-points, 6 steps) on 16 vCPUs (AMD EPYC).", "r²SCAN+U single point, 2 runs (18 atoms, 196 k-points, spin-polarised, light settings): 44 to 93 s each on 16 vCPUs (AMD EPYC).", "r²SCAN+U relaxation (18 atoms, 196 k-points, spin-polarised, 23 steps): 15 min on 16 vCPUs (AMD EPYC).", "r²SCAN+U single point with band energies, 2 runs (18 atoms, 320 k-points, spin-polarised): 13 s (bands at 9 k-points) and 19 s (bands at 74 k-points) on 16 vCPUs (AMD EPYC).", "r²SCAN+U single point with band energies (18 atoms, 75 k-points, bands at 16 k-points, spin-polarised): 18 s on 4 vCPUs (AMD EPYC).", "r²SCAN+U+SOC single point with band energies (18 atoms, 75 k-points, bands at 16 k-points): 19 s on 16 vCPUs (AMD EPYC).", "Together these used 8.0 vCPU-hours."]}}